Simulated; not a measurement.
{"formula": "LiErS2", "space_group": "R-3m", "property": "relaxed structure and formation energy", "method": {"name": "r²SCAN", "program": "our DFT code", "known_error": "On compounds of trivalent lanthanides with 4f in the core in our tests, it missed measured volumes by 1.5% and five formation enthalpies by 0.1 eV per atom on average. Its competing phases and elements may have used one too. Put on one zero, their energies agreed within 0.13 meV per atom in nine of ten, but about one magnetic run in fifty ended in another state."}, "notes": ["A learned potential took the relaxation's first steps, and DFT finished it. No distortion of lower symmetry was looked for, except any that an order of spins or orbitals brings, so the crystal may be unstable against one.", "The hull is built from a list of measured and predicted phases of these elements, in the same method. Most of those were relaxed by a learned potential and then loosely by DFT, which in a few left the potential's cell as it was.", "Er is calculated as trivalent, with its 4f electrons held in the core, so their moment and levels are left out. Its PAW file is pslibrary's, regenerated with an added f projector that was set by agreement with VASP.", "The gap in r²SCAN is usually too narrow, but the 4f levels that are left out, above all Pr's and Tb's, can really lie inside a wide gap, and make the real one narrower still."], "structure": {"cell": {"a": 3.865, "c": 18.463}, "sites": [["Li", "3a", 0, 0, 0], ["Er", "3b", 0, 0, 0.5], ["S", "6c", 0, 0, 0.2493]], "relaxed_in": "r²SCAN", "before_relaxation": {"source": "a calculated one from the Materials Project", "space_group": "R-3m", "cell": {"a": 3.862, "c": 18.351}, "sites": [["Li", "3a", 0, 0, 0], ["Er", "3b", 0, 0, 0.5], ["S", "6c", 0, 0, 0.2496]]}}, "values": {"formation_energy_eV_per_atom": -2.13, "energy_above_hull_meV_per_atom": 0, "band_gap_eV": 2.4, "gap_is_direct": false, "least_direct_gap_eV": 3.48, "density_g_per_cm3": 4.97, "volume_Å3_per_atom": 19.9, "magnetic_order_without_4f_moments": "none", "dimensions_of_bonding": 3, "is_polar": false, "nearest_neighbours_Å": {"Er–S": 2.7, "Li–S": 2.72}, "neighbours": {"Li": "6 S at 2.72 Å [LiS₆ octahedron]", "Er": "6 S at 2.70 Å [ErS₆ octahedron]", "S": "3 Er at 2.70 Å and 3 Li at 2.72 Å"}, "shortest_distances_of_other_pairs_Å": {"Li–Er": 3.8, "Li–Li": 3.86, "Er–Er": 3.86}, "lowest_mixture_of_other_formulas": [{"formula": "Er2S3", "space_group": "Ia-3", "share_of_atoms": 0.625, "formation_energy_eV_per_atom": -2.398, "structure_is_by_analogy": true}, {"formula": "Li2S", "space_group": "Fm-3m", "share_of_atoms": 0.375, "formation_energy_eV_per_atom": -1.511, "structure_is_from": "the Materials Project"}], "energy_above_that_mixture_meV_per_atom": -65}, "notes_on_the_results": {"notes": ["The formation energy is relative to bcc Li, hcp Er (with weak ferromagnetic 5d moments in r²SCAN; another order or stacking of that metal may lie slightly lower) and orthorhombic S₈.", "The Er₂S₃ in the mixture lies 11 meV per atom below a measured form, which is in space group P2_1/m (COD 1526828).", "Only estimates put some other structures of this formula higher, so one may still be lower. They rest partly on a stored DFT result in VASP's r²SCAN, shifted by a fit to the scale of our DFT code's r²SCAN, and partly on a structure that a learned potential relaxed, and DFT didn't. The nearest are in space groups I4_1/amd and P4/mmm, and are estimated to lie about 5 and 80 meV per atom higher.", "The relaxed crystal is itself among the listed phases, one from the Materials Project, and the Materials Project or the COD lists a sample in its space group.", "Formation energies here have false steps from one lanthanide to the next. The energy above the hull mostly cancels these steps. These calculations overstate the lanthanides' contraction. In our r²SCAN tests against measured cells, insulators' volumes were typically 2% too large with Pr or Nd and 1 to 2% too small with Dy to Tm, against 0.5% too large with Y, La or Lu.", "No moments survive from a start with parallel spins.", "The band gap is indirect, from a point near k = (0.04, 0.03, 0) to the zone-boundary point k = (0, 0.5, 1). The least direct gap lies at the zone-boundary point k = (0, 0.5, 1). Here k is in the reciprocal axes of the conventional cell."]}, "run_times": {"relaxation_and_ground_state": ["The learned potential PET-OMat, first guess at the structure, which DFT may not use (4 atoms): 8 s on 4 vCPUs (Intel Xeon).", "Our DFT code, r²SCAN single point, 2 runs (4 atoms): 6 s (500 k-points) and 7 s (108 k-points, spin-polarised) on 4 vCPUs (Intel Xeon).", "Our DFT code, r²SCAN relaxation (4 atoms, 108 k-points, 5 steps): 7 s on 4 vCPUs (Intel Xeon).", "Our DFT code, r²SCAN single point with band energies, 4 runs (4 atoms, 108 k-points): from 4 s to 7 s (both of those: bands at 15 k-points) on 4 vCPUs (Intel Xeon), summing to 22 s.", "Together these used 3.3 vCPU-minutes."]}}